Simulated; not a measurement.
{"material": "amorphous SiO₂/largely crystalline HfO₂ with an oxide layer of 75% Eu and 25% Pr", "family": "dipole layers between amorphous silica and largely crystalline hafnia", "design": {"dopant": "Eu", "codopant": "Pr", "share": 25}, "added_cations_1e14_per_cm2": {"Eu": 5.44, "Pr": 1.81}, "method": "Learned potentials made this structure. NEP89 quenched the two films, and PET-MAD relaxed them, and then, with every mass set to 25 u, melted the middle of the stack at 5000 K, held it at 3200 K for 4.5 ps, cooled it to 1400 K in 9 ps and then to 100 K, and relaxed it. r²SCAN in VASP at 420 eV (PAW, Γ point, dipole correction) then relaxed it for up to 12 steps, towards 0.12 eV/Å. Atoms tagged 0 stayed where the potentials put them, and those tagged 2 moved as one body. A threshold shift is the vacuum step of a blank, which is the same stack with a layer of HfO₂, less this stack's. The learned potential is poor for open 4f shells, so it melted Y in place of Eu, and only the DFT relaxation tells the two apart. There Eu is trivalent, with its 4f electrons held in the core, so their levels are left out of the gap. The learned potential is poor for open 4f shells, so it melted La in place of Pr, and only the DFT relaxation tells the two apart. There Pr is trivalent, with its 4f electrons held in the core, so their levels are left out of the gap. Our DFT code has no PAW file of Eu, Gd or Yb with 4f in the core, so VASP calculated these cells. The undoped ones are our DFT code's.", "check_against_measurements": "This method missed its check: for six elements, differences between mean shifts were 0.32 V off, where 0.25 was allowed and predicting no change gives 0.44. That supports a large change's direction, and not its size. The other quantities are unchecked. No measured shift was compared for Eu. No measured shift was compared for Pr.", "limits": "There is no silicon channel, gate metal or fixed charge, and the layer was put at the interface by hand. The potentials have no explicit long-range electrostatics. PET-MAD's energies favour large dipoles more than r²SCAN's do, so it probably exaggerates differences between layers. The slab's free faces can set its gap. The melt's height is fixed by an assumed volume for each oxide, which the added thickness mostly repeats.", "note": "This is one small glass. Its step scatters from glass to glass by 0.6 to 1.2 V, depending on the layer, so only the mean of many is a prediction. A state's shares are of its weight inside VASP's PAW spheres, and another division would give other shares.", "caution": "Some of these results are doubtful; see the notes after them.", "zero_of_the_shifts": "The blank only adds HfO₂ to HfO₂, which should shift nothing, yet its vacuum step lies 0.26 ± 0.05 V from that of the stack with no layer, for an unknown cause. So the zero of these shifts is unsure by about that much, and those from the blank were mostly more negative than the measured ones.", "threshold_shift_of_all_cells_V": {"mean": -0.383, "standard_error": 0.066, "cells": 128, "mean_from_the_stack_with_no_layer": -0.118}, "r2SCAN": {"vacuum_step_hafnia_less_silica_eV": -1.213, "slab_gap_eV": 3.487, "highest_filled_state_shares": {"Si": 0.0, "O": 0.91, "Hf": 0.08, "Pr": 0.0, "Eu": 0.0}, "lowest_empty_state_shares": {"Si": 0.0, "O": 0.13, "Hf": 0.87, "Pr": 0.0, "Eu": 0.0}, "threshold_shift_V": 0.052, "largest_force_left_eV_per_angstrom": 0.226, "dopants": {"Eu": {"effective_coordination_number": 5.59, "oxygen_bond_angstrom": 2.321, "share_of_its_oxygens_on_Si": 0.54, "share_of_its_oxygens_on_Hf": 0.61}, "Pr": {"effective_coordination_number": 5.1, "oxygen_bond_angstrom": 2.394, "share_of_its_oxygens_on_Si": 0.67, "share_of_its_oxygens_on_Hf": 0.25}}, "Si_O_Si_bridges": 39, "oxygens_on_one_Si": 18, "O_O_bonds": 0}, "structure_from_the_learned_potentials": {"cell_angstrom": [10.5, 10.5, 29.0], "elements": "Si Si O O Si O Si O Si Si O O O O O O Si O O Si O O Si O O O O O Si O O O O Si O O Si Si O O Si O Si Si O O Si Si O O O O O O Si O O O O O O O Si O O Si O Si Si O O Si O O O O O O Hf O Hf O O O Hf O O O O O O O Hf O O Hf O O O Hf O Hf Hf Hf Hf O Hf O Hf Hf O Hf O O O O O Hf O O Hf Hf O O Hf Hf O O O O O O O O O Hf Hf O O O Hf O Hf Hf Pr O Eu Pr O O O O Eu O Eu Eu Eu Eu O O O O O O", "tags": "01010000111000011101111001001111111001100001110001010110001110011110111022211112211121111122122211112122122121122121211221212111121112221121111211111111111111111111", "positions_angstrom": [[4.026, 0.804, 5.99], [6.614, 3.79, 16.917], [7.85, 9.579, 5.144], [8.221, 5.729, 9.714], [6.425, 9.243, 5.902], [7.815, 1.216, 8.358], [9.622, 6.257, 5.819], [5.628, 2.714, 8.637], [6.22, 7.766, 11.359], [1.467, 1.328, 11.087], [0.632, 5.731, 12.92], [0.784, 2.546, 5.299], [5.471, 4.987, 5.35], [0.204, 5.222, 5.119], [9.85, 6.064, 7.438], [1.938, 9.446, 8.907], [6.939, 2.128, 9.393], [0.022, 0.742, 10.498], [6.724, 6.075, 7.411], [8.965, 4.406, 10.273], [10.436, 4.416, 9.571], [3.5, 3.868, 10.006], [9.907, 4.684, 13.252], [9.876, 7.841, 5.472], [8.093, 5.905, 5.31], [7.568, 9.734, 14.101], [2.8, 4.302, 5.238], [1.184, 4.244, 7.312], [6.8, 6.141, 9.038], [5.846, 3.555, 18.355], [1.329, 6.606, 8.94], [2.263, 1.476, 9.641], [5.821, 4.945, 16.059], [4.663, 3.993, 8.946], [5.641, 5.148, 9.534], [3.598, 0.368, 7.523], [8.024, 10.09, 8.267], [1.541, 8.084, 9.727], [6.534, 7.566, 9.762], [4.524, 2.376, 5.834], [1.084, 0.961, 5.602], [5.212, 10.276, 5.518], [9.383, 9.387, 5.714], [7.84, 8.129, 13.923], [8.181, 4.189, 16.971], [5.263, 1.315, 13.251], [1.238, 4.073, 5.7], [2.177, 0.593, 8.312], [4.113, 4.438, 7.491], [6.328, 3.593, 12.433], [6.049, 7.687, 5.503], [2.451, 7.715, 11.018], [2.629, 0.649, 5.122], [6.394, 1.462, 10.775], [6.422, 2.019, 12.322], [6.734, 9.429, 7.504], [9.28, 9.691, 7.319], [1.032, 0.646, 7.19], [8.054, 3.206, 9.783], [1.408, 2.624, 12.014], [0.114, 8.509, 10.526], [10.432, 10.447, 5.021], [4.257, 4.004, 5.934], [9.212, 4.277, 11.842], [5.27, 6.577, 11.899], [9.717, 9.862, 10.706], [8.408, 9.677, 9.788], [0.467, 5.274, 8.332], [8.657, 0.275, 13.481], [5.63, 9.217, 11.586], [9.401, 9.856, 12.314], [6.55, 6.152, 5.817], [5.263, 9.824, 23.167], [7.728, 8.404, 21.825], [2.713, 9.947, 23.28], [2.836, 4.564, 17.724], [1.346, 6.265, 15.861], [10.34, 1.072, 21.177], [8.92, 0.94, 19.436], [10.236, 9.975, 23.323], [9.564, 1.401, 22.971], [2.932, 8.317, 13.916], [1.552, 0.573, 18.708], [0.958, 3.218, 19.575], [9.331, 4.738, 22.838], [5.475, 6.441, 18.654], [7.559, 7.581, 12.39], [0.012, 7.928, 17.382], [3.691, 2.844, 19.659], [0.055, 8.334, 21.387], [2.824, 6.605, 23.208], [7.752, 4.553, 21.654], [2.115, 2.426, 18.121], [0.328, 3.064, 23.117], [8.197, 6.43, 23.298], [6.484, 10.009, 21.597], [6.771, 7.317, 14.848], [4.024, 5.017, 13.573], [5.163, 5.057, 21.139], [3.301, 8.734, 15.871], [5.292, 1.348, 21.362], [6.019, 7.015, 16.78], [3.967, 8.287, 22.719], [1.657, 3.06, 21.592], [4.813, 1.561, 15.383], [2.48, 8.314, 21.305], [1.369, 10.01, 21.674], [9.78, 0.81, 14.5], [4.019, 1.101, 22.971], [0.579, 9.947, 17.444], [7.978, 7.266, 17.423], [9.39, 8.08, 22.875], [0.137, 6.49, 23.179], [5.273, 8.193, 21.003], [2.558, 4.852, 21.364], [6.988, 0.392, 19.643], [5.545, 1.791, 23.979], [4.302, 4.828, 19.246], [9.672, 9.552, 19.306], [8.415, 3.01, 23.679], [6.693, 6.379, 21.781], [1.606, 6.443, 17.904], [7.803, 0.92, 22.25], [0.043, 4.756, 21.297], [4.087, 4.988, 22.873], [9.612, 4.574, 19.479], [8.652, 2.875, 19.497], [4.038, 6.844, 16.064], [0.497, 6.629, 19.64], [3.244, 3.065, 23.042], [3.096, 6.505, 19.444], [8.341, 6.229, 20.023], [2.06, 0.212, 12.185], [5.316, 6.817, 23.155], [2.497, 1.196, 21.45], [1.451, 6.514, 21.61], [5.044, 1.402, 19.176], [2.468, 8.454, 17.848], [5.776, 4.343, 23.659], [9.419, 0.804, 17.491], [4.207, 8.247, 19.086], [4.248, 10.188, 19.6], [9.271, 7.666, 18.987], [6.605, 2.858, 22.74], [3.073, 5.376, 11.589], [10.389, 5.17, 17.755], [4.073, 9.866, 12.766], [0.845, 8.056, 13.074], [6.586, 2.379, 16.049], [8.65, 5.238, 14.154], [4.423, 10.167, 15.036], [10.475, 3.494, 14.24], [9.341, 2.493, 16.023], [9.364, 7.885, 14.414], [1.381, 1.771, 14.12], [3.081, 4.951, 15.429], [9.471, 6.236, 15.992], [6.206, 5.387, 13.511], [1.594, 9.967, 15.743], [4.094, 1.517, 17.362], [7.883, 1.548, 12.911], [0.974, 2.366, 16.495], [3.264, 2.633, 14.934], [5.108, 8.74, 17.336]]}, "structure_after_r2SCAN": {"cell_angstrom": [10.5, 10.5, 29.0], "elements": "Si Si O O Si O Si O Si Si O O O O O O Si O O Si O O Si O O O O O Si O O O O Si O O Si Si O O Si O Si Si O O Si Si O O O O O O Si O O O O O O O Si O O Si O Si Si O O Si O O O O O O Hf O Hf O O O Hf O O O O O O O Hf O O Hf O O O Hf O Hf Hf Hf Hf O Hf O Hf Hf O Hf O O O O O Hf O O Hf Hf O O Hf Hf O O O O O O O O O Hf Hf O O O Hf O Hf Hf Pr O Eu Pr O O O O Eu O Eu Eu Eu Eu O O O O O O", "tags": "01010000111000011101111001001111111001100001110001010110001110011110111022211112211121111122122211112122122121122121211221212111121112221121111211111111111111111111", "positions_angstrom": [[4.026, 0.804, 5.99], [6.256, 3.828, 16.837], [7.85, 9.579, 5.144], [8.195, 5.77, 9.736], [6.425, 9.243, 5.902], [7.815, 1.216, 8.358], [9.622, 6.257, 5.819], [5.628, 2.714, 8.637], [6.004, 7.823, 11.185], [1.274, 1.306, 10.99], [0.647, 5.76, 12.896], [0.784, 2.546, 5.299], [5.471, 4.987, 5.35], [0.204, 5.222, 5.119], [9.85, 6.064, 7.438], [1.889, 9.461, 8.888], [6.939, 2.131, 9.382], [-0.128, 0.726, 10.313], [6.724, 6.075, 7.411], [8.936, 4.434, 10.273], [10.409, 4.434, 9.571], [3.45, 3.894, 9.973], [9.952, 4.673, 13.234], [9.876, 7.841, 5.472], [8.093, 5.905, 5.31], [7.261, 9.791, 13.899], [2.8, 4.302, 5.238], [1.184, 4.244, 7.312], [6.773, 6.124, 9.02], [5.317, 3.575, 18.15], [1.316, 6.604, 9.002], [2.205, 1.478, 9.637], [5.734, 5.074, 15.922], [4.648, 3.982, 8.95], [5.653, 5.109, 9.54], [3.598, 0.368, 7.523], [8.024, 10.09, 8.267], [1.47, 8.138, 9.73], [6.408, 7.562, 9.639], [4.524, 2.376, 5.834], [1.084, 0.961, 5.602], [5.212, 10.276, 5.518], [9.383, 9.387, 5.714], [7.539, 8.196, 13.728], [7.801, 4.189, 17.194], [5.076, 1.318, 13.141], [1.238, 4.073, 5.7], [2.177, 0.593, 8.312], [4.113, 4.438, 7.491], [6.141, 3.625, 12.286], [6.049, 7.687, 5.503], [2.397, 7.861, 11.023], [2.629, 0.649, 5.122], [6.386, 1.437, 10.74], [6.248, 2.047, 12.254], [6.734, 9.429, 7.504], [9.28, 9.691, 7.319], [1.032, 0.646, 7.19], [8.045, 3.222, 9.78], [1.156, 2.563, 11.938], [0.027, 8.518, 10.53], [10.432, 10.447, 5.021], [4.257, 4.004, 5.934], [9.194, 4.335, 11.846], [4.979, 6.701, 11.754], [9.601, 9.86, 10.667], [8.295, 9.605, 9.778], [0.467, 5.274, 8.332], [8.423, 0.333, 13.412], [5.507, 9.309, 11.359], [9.254, 9.962, 12.263], [6.55, 6.152, 5.817], [4.453, 9.844, 22.858], [6.919, 8.424, 21.516], [1.903, 9.967, 22.971], [2.315, 4.561, 17.373], [0.936, 6.73, 15.592], [9.635, 1.138, 20.935], [8.32, 1.083, 19.167], [9.426, 9.995, 23.014], [8.755, 1.421, 22.662], [2.777, 8.152, 13.751], [1.189, 0.557, 18.407], [0.349, 3.206, 19.222], [8.522, 4.758, 22.529], [5.008, 6.483, 18.48], [7.298, 7.58, 12.239], [-0.48, 8.128, 17.27], [3.14, 2.884, 19.349], [-0.812, 8.294, 21.012], [2.014, 6.625, 22.899], [6.943, 4.572, 21.345], [1.657, 2.453, 17.915], [-0.482, 3.084, 22.808], [7.388, 6.45, 22.989], [5.674, 10.029, 21.288], [6.578, 7.355, 14.744], [3.732, 5.008, 13.388], [4.382, 5.047, 20.852], [2.872, 8.663, 15.693], [4.482, 1.368, 21.053], [5.603, 7.063, 16.634], [3.158, 8.307, 22.41], [0.848, 3.08, 21.282], [4.499, 1.573, 15.205], [1.67, 8.334, 20.996], [0.559, 10.03, 21.365], [9.484, 0.825, 14.501], [3.21, 1.121, 22.662], [0.026, 10.234, 17.102], [7.48, 7.495, 17.387], [8.58, 8.1, 22.566], [-0.672, 6.51, 22.87], [4.517, 8.085, 20.777], [1.748, 4.872, 21.055], [6.42, 0.518, 19.356], [4.735, 1.811, 23.67], [3.746, 4.84, 18.904], [9.341, 9.819, 19.068], [7.605, 3.03, 23.37], [5.884, 6.399, 21.472], [1.141, 6.531, 17.62], [6.993, 0.94, 21.94], [-0.722, 4.763, 20.993], [3.277, 5.008, 22.564], [9.024, 4.646, 19.04], [8.121, 2.964, 19.523], [3.65, 6.746, 15.913], [-0.048, 6.601, 19.301], [2.434, 3.085, 22.733], [2.579, 6.492, 19.13], [7.896, 6.27, 19.715], [1.78, 0.119, 12.06], [4.506, 6.837, 22.846], [1.688, 1.216, 21.141], [0.641, 6.534, 21.301], [4.548, 1.426, 18.93], [2.057, 8.466, 17.622], [4.966, 4.363, 23.35], [8.873, 1.064, 17.263], [3.707, 8.23, 18.806], [3.984, 10.104, 19.483], [8.852, 7.876, 18.916], [5.795, 2.878, 22.431], [2.876, 5.527, 11.389], [10.068, 5.136, 17.309], [3.816, 9.741, 12.546], [0.644, 8.14, 13.108], [6.259, 2.489, 15.874], [8.671, 4.965, 14.248], [3.827, 10.267, 14.83], [10.707, 3.574, 14.201], [9.052, 2.807, 15.712], [9.068, 7.944, 14.163], [1.235, 1.518, 14.052], [2.319, 4.988, 14.981], [8.939, 6.518, 15.891], [5.856, 5.403, 13.417], [1.113, 9.797, 15.39], [3.71, 1.453, 17.141], [7.71, 1.681, 12.936], [0.608, 2.011, 16.288], [3.011, 2.688, 14.796], [4.632, 8.776, 17.067]]}, "notes_on_the_results": {"known_limit": "Where our DFT code holds a lanthanide's 4f shell in the core, it uses pslibrary's PAW files with an added f projector. That projector was set by agreement with VASP, so a repeat in VASP isn't wholly independent. "}, "run_times": ["melt and quench of 2 cells with the learned potential PET-MAD, 64 runs (164 atoms): 2,054 to 5,279 s each on 4 vCPUs (AMD EPYC, Intel Xeon).", "r²SCAN relaxation in VASP, 128 runs (164 atoms): 1,186 to 5,922 s each on 16 vCPUs (AMD EPYC, Intel Xeon).", "HSE06 single point in VASP, 4 runs (164 atoms): 1,214 to 2,394 s each on 16 vCPUs (AMD EPYC)."]}